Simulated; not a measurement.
{"formula": "Sr3Hf2VO9", "space_group": "C2/m", "property": "lattice thermal conductivity", "of": {"temperature_K": 300}, "method": {"name": "harmonic phonons by finite displacements in r²SCAN+U", "program": "Our DFT code for the forces and phonopy 4.13 for the interpolation, with our own scripts for the force constants and sums", "known_error": "In our tests of r²SCAN, 11 of 136 crystals with a measured structure had an imaginary mode, and in 7 crystals whose lowest mode was at 20i to 73i cm⁻¹, VASP's lay within 9 cm⁻¹ of it."}, "notes": ["Its magnetic state has less symmetry than its space group, as has any distortion that comes with it, which can split modes, and where it makes two kinds of one named point, the softer is listed.", "Wavevectors q are in the reciprocal axes of the conventional cell.", "The values leave out spin–orbit coupling.", "The remaining notes are on the crystal's structure and ground state.", "r²SCAN+U can choose the wrong magnetic order, or give one to a crystal that really has none.", "A U can give moments to a compound with one d electron that really has none, as it does the metal SrVO₃, and VO₂, whose ions really pair.", "With a U, an order of the d orbitals can distort a crystal far more than it really does."], "caution": "Some of these results are doubtful; see the notes after them.", "structure": {"cell": {"a": 9.811, "b": 5.729, "c": 6.98, "beta": 91.06}, "sites": [["Sr", "2a", 0, 0, 0], ["Sr", "4i", 0.3338, 0, 0.3355], ["Hf", "4i", 0.3313, 0, 0.8251], ["V", "2c", 0, 0, 0.5], ["O", "2b", 0, 0.5, 0], ["O", "4e", 0.25, 0.25, 0], ["O", "4i", 0.143, 0, 0.6767], ["O", "8j", 0.0948, 0.2451, 0.3509]], "relaxed_in": "r²SCAN+U (U = 1 eV on V)", "starting_structure": "a calculated one from the Alexandria database"}, "values": {"conductivity_W_per_m_K": null}, "ground_state": {"method": "r²SCAN+U", "program": "our DFT code", "energy_above_hull_meV_per_atom": 34, "magnetic_order": "antiferromagnetic"}, "notes_on_the_results": {"notes": ["No conductivity was calculated, since the Boltzmann equation needs every phonon to be real.", "There are imaginary modes at 5 of the 8 wavevectors that were calculated. The lowest calculated mode is 128i cm⁻¹ at q = (0, 0, 1/2). It has 99% of its kinetic energy on O. O moves furthest. So the crystal would distort at 0 K, unless zero-point motion prevents it. Heat can make such a structure stable, which harmonic phonons can't show.", "Its d or f orbitals are ordered, and how its modes split depends on which of their states the search found.", "The remaining notes are on the crystal's structure and ground state.", "The crystal's relaxation began in space group P-3m1 with 15 atoms in the primitive cell, and didn't keep that symmetry."]}, "run_times": {"this_property": ["Our DFT code, r²SCAN+U single point, 233 runs (spin-polarised): from 54 s (30 atoms, 72 k-points) to 3.8 min (60 atoms, 36 k-points) on 16 vCPUs (AMD EPYC), summing to 8.7 h.", "Our DFT code, PBEsol+U single point, 3 runs (30 atoms, spin-polarised): from 12 s (24 k-points) to 30 s (112 k-points) on 16 vCPUs (AMD EPYC), summing to 58 s.", "Our DFT code, PBEsol+U search for the lowest filling of the orbitals (30 atoms, 8 k-points, spin-polarised, light settings): 2.3 min on 4 vCPUs (AMD EPYC).", "Our DFT code, PBEsol+U relaxation (30 atoms, 24 k-points, spin-polarised, 7 steps): 23 s on 16 vCPUs (AMD EPYC).", "Our DFT code, PBEsol+U single point with band energies, 2 runs (30 atoms, 112 k-points, spin-polarised): 41 s (bands at 14 k-points) and 72 s (bands at 112 k-points) on 16 vCPUs (AMD EPYC).", "Our DFT code, PBEsol+U DFPT permittivity and Born charges with their ground state (30 atoms, 72 k-points, further k-points of its own for the field's response, spin-polarised): 4.1 min on 16 vCPUs (AMD EPYC).", "phonopy, phonon spectrum and thermal properties from given force constants (15 atoms): 9 s on 4 vCPUs (AMD EPYC).", "phonopy, phonon density of states from given force constants (15 atoms): 4 s on 4 vCPUs (AMD EPYC).", "Together these used 141 vCPU-hours."]}}